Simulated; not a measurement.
{"formula": "ZrMo2O8", "space_group": "C2/c", "property": "phonon spectrum", "method": {"name": "harmonic phonons by finite displacements in r²SCAN", "program": "The DFT code for the forces and phonopy 4.13 for the interpolation, with our own scripts for the force constants and sums", "known_error": "In our tests of r²SCAN on insulators without moments, the highest optical frequency at Γ, without any longitudinal shift, was typically 1.3% from the measured one (91 crystals) and the entropy at 298 K 1.2% (62), with nine in ten within about 6 and 4%, but one soft polar mode was 30% too low."}, "notes": ["The force constants are from frozen waves at 6 distinct wavevectors, on a superlattice that is at least 13 Å across.", "The LO–TO splitting is from Born charges and ε∞ found by perturbation theory with r²SCAN.", "The sums over the modes are given whether or not the crystal survives to each temperature, and leave out anharmonicity and thermal expansion.", "An instability between the calculated wavevectors could be missed, as could a weak one to a uniform strain.", "The Debye temperature is that of a Debye spectrum with the same mean frequency, and can lie far from the usual one, which rests on the sound waves.", "The dispersion's lines are in the reciprocal axes of the conventional cell, and run from Γ up to the wave that doubles the primitive cell. A point with * is interpolated, which is least sure for the lowest branches, and can make a real mode imaginary. At ζ = 0 the longitudinal modes have their shift for that direction.", "Wavevectors q are in the reciprocal axes of the conventional cell.", "The remaining notes are on the crystal's structure and ground state.", "In a wide-gap oxide of Ti, V, Nb, Ta, Mo or W, the gap in r²SCAN is typically 0 to 15% below the measured edge of absorption, by our tests."], "structure": {"cell": {"a": 11.479, "b": 7.92, "c": 7.48, "beta": 122.27}, "sites": [["Zr", "4e", 0, 0.0198, 0.25], ["Mo", "8f", 0.2171, 0.2782, 0.7584], ["O", "8f", 0.0938, 0.1135, 0.5805], ["O", "8f", 0.1323, 0.4619, 0.6656], ["O", "8f", 0.1465, 0.2035, 0.2871], ["O", "8f", 0.1537, 0.1645, 0.9384]], "relaxed_in": "r²SCAN", "starting_structure": "a measured one from the Crystallography Open Database"}, "values": {"has_imaginary_modes": false, "highest_frequency_cm-1": 1030, "optical_frequencies_at_gamma_cm-1": [66, 69, 78, 102, 110, 122, 135, 143, 161, 162, 163, 165, 177, 179, 193, 204, 209, 220, 229, 242, 253, 259, 279, 282, 301, 308, 314, 326, 327, 327, 333, 345, 355, 357, 361, 363, 377, 382, 397, 409, 410, 430, 438, 473, 546, 554, 575, 583, 590, 698, 707, 707, 724, 738, 763, 821, 827, 848, 880, 982, 1004, 1010, 1026], "frequencies_at_zone_boundary_cm-1": {"q = (1/2, 1/2, 0)": [38, 58, 62, 82, 82, 95, 101, 116, 126, 137, 149, 155, 170, 176, 182, 190, 197, 198, 206, 215, 222, 237, 249, 250, 264, 269, 283, 294, 310, 317, 321, 328, 333, 335, 337, 347, 361, 362, 381, 381, 384, 403, 408, 416, 434, 436, 489, 510, 564, 586, 593, 618, 662, 705, 707, 726, 760, 791, 833, 843, 867, 898, 1000, 1015, 1016, 1020], "q = (1, 0, 1/2)": [44, 44, 79, 79, 94, 94, 119, 119, 140, 140, 154, 154, 168, 168, 192, 192, 206, 206, 225, 225, 231, 231, 244, 244, 264, 264, 291, 291, 311, 311, 326, 326, 347, 347, 356, 356, 372, 372, 375, 375, 388, 388, 398, 398, 430, 430, 499, 499, 564, 564, 597, 597, 694, 694, 715, 715, 770, 770, 841, 841, 907, 907, 988, 988, 1025, 1025], "q = (1, 0, 0)": [48, 68, 70, 82, 90, 103, 113, 116, 120, 136, 150, 168, 171, 182, 183, 201, 202, 203, 207, 227, 235, 239, 246, 249, 265, 271, 275, 289, 312, 315, 327, 329, 331, 335, 364, 366, 366, 374, 380, 389, 392, 393, 399, 406, 414, 441, 463, 481, 586, 587, 611, 628, 651, 665, 705, 711, 747, 820, 834, 842, 880, 926, 991, 993, 1021, 1030], "q = (1/2, 1/2, 1/2)": [56, 69, 74, 80, 90, 99, 110, 121, 126, 140, 160, 163, 169, 176, 186, 187, 197, 199, 207, 222, 226, 229, 243, 256, 270, 275, 283, 293, 305, 307, 324, 326, 330, 334, 336, 342, 354, 358, 369, 387, 389, 398, 403, 425, 428, 456, 468, 514, 570, 580, 592, 660, 665, 694, 713, 728, 745, 794, 830, 846, 878, 883, 999, 1013, 1014, 1019], "q = (0, 0, 1/2)": [61, 61, 76, 76, 91, 91, 95, 95, 136, 136, 156, 156, 170, 170, 191, 191, 194, 194, 204, 204, 229, 229, 242, 242, 263, 263, 295, 295, 303, 303, 315, 315, 334, 334, 348, 348, 364, 364, 373, 373, 387, 387, 397, 397, 457, 457, 497, 497, 578, 578, 642, 642, 690, 690, 745, 745, 766, 766, 826, 826, 868, 868, 993, 993, 1022, 1022]}, "dispersion_cm-1": {"(ζ, 0, 0)": {"ζ = 0": [0, 0, 0, 66, 69, 80, 102, 110, 122, 135, 144, 161, 162, 165, 167, 177, 179, 193, 204, 209, 220, 229, 242, 253, 259, 279, 301, 307, 314, 326, 326, 327, 333, 345, 355, 355, 361, 363, 365, 377, 391, 397, 410, 410, 430, 438, 483, 546, 575, 583, 590, 611, 698, 707, 724, 738, 757, 763, 827, 848, 880, 910, 982, 1004, 1013, 1026], "ζ = 1/2*": [46, 49, 68, 77, 82, 92, 100, 112, 133, 137, 138, 149, 168, 170, 175, 184, 191, 196, 204, 218, 225, 237, 244, 248, 259, 272, 289, 307, 318, 322, 322, 323, 342, 346, 355, 356, 360, 371, 378, 382, 383, 395, 402, 403, 431, 435, 482, 512, 581, 588, 589, 610, 684, 684, 714, 722, 761, 790, 831, 860, 867, 919, 987, 995, 1024, 1024], "ζ = 1": [48, 68, 70, 82, 90, 103, 113, 116, 120, 136, 150, 168, 171, 182, 183, 201, 202, 203, 207, 227, 235, 239, 246, 249, 265, 271, 275, 289, 312, 315, 327, 329, 331, 335, 364, 366, 366, 374, 380, 389, 392, 393, 399, 406, 414, 441, 463, 481, 586, 587, 611, 628, 651, 665, 705, 711, 747, 820, 834, 842, 880, 926, 991, 993, 1021, 1030]}, "(0, ζ, 0)": {"ζ = 0": [0, 0, 0, 66, 69, 78, 103, 110, 122, 135, 143, 161, 162, 163, 165, 178, 179, 193, 209, 220, 221, 229, 242, 259, 263, 279, 282, 301, 308, 320, 326, 327, 328, 333, 345, 357, 357, 361, 377, 382, 397, 402, 409, 430, 436, 438, 473, 550, 554, 575, 590, 655, 698, 707, 707, 724, 738, 792, 821, 827, 852, 880, 1004, 1010, 1024, 1026], "ζ = 1/2*": [46, 56, 64, 91, 92, 97, 101, 121, 129, 135, 143, 153, 155, 171, 183, 185, 190, 198, 211, 216, 228, 232, 254, 257, 265, 273, 284, 287, 319, 319, 323, 327, 330, 338, 340, 346, 352, 363, 386, 387, 390, 399, 413, 420, 428, 439, 474, 515, 567, 585, 600, 628, 674, 688, 704, 729, 730, 811, 823, 835, 867, 901, 1000, 1014, 1015, 1027], "ζ = 1": [48, 68, 70, 82, 90, 103, 113, 116, 120, 136, 150, 168, 171, 182, 183, 201, 202, 203, 207, 227, 235, 239, 246, 249, 265, 271, 275, 289, 312, 315, 327, 329, 331, 335, 364, 366, 366, 374, 380, 389, 392, 393, 399, 406, 414, 441, 463, 481, 586, 587, 611, 628, 651, 665, 705, 711, 747, 820, 834, 842, 880, 926, 991, 993, 1021, 1030]}, "(0, 0, ζ)": {"ζ = 0": [0, 0, 0, 66, 69, 79, 102, 110, 122, 135, 143, 161, 162, 163, 165, 177, 179, 193, 204, 220, 222, 229, 242, 253, 259, 279, 289, 301, 311, 314, 326, 327, 327, 333, 345, 355, 361, 362, 363, 377, 384, 397, 410, 424, 430, 438, 473, 546, 575, 583, 590, 698, 707, 707, 724, 738, 757, 763, 822, 827, 848, 880, 982, 1004, 1016, 1026], "ζ = 1/4*": [40, 41, 64, 71, 75, 94, 97, 106, 127, 128, 143, 160, 160, 165, 176, 183, 196, 196, 206, 210, 224, 231, 250, 251, 259, 273, 288, 291, 305, 311, 315, 323, 330, 340, 342, 357, 359, 363, 366, 381, 381, 393, 400, 414, 444, 449, 478, 528, 576, 581, 607, 679, 693, 701, 738, 742, 761, 765, 823, 827, 855, 877, 985, 1001, 1018, 1025], "ζ = 1/2": [61, 61, 76, 76, 91, 91, 95, 95, 136, 136, 156, 156, 170, 170, 191, 191, 194, 194, 204, 204, 229, 229, 242, 242, 263, 263, 295, 295, 303, 303, 315, 315, 334, 334, 348, 348, 364, 364, 373, 373, 387, 387, 397, 397, 457, 457, 497, 497, 578, 578, 642, 642, 690, 690, 745, 745, 766, 766, 826, 826, 868, 868, 993, 993, 1022, 1022]}}, "density_of_states": {"bin_width_cm-1": 100, "percent_of_modes": [9, 17, 16, 21, 8, 5, 4, 6, 6, 2, 4]}, "mean_frequency_cm-1": 404, "mean_frequency_by_element_cm-1": {"Zr": 216, "Mo": 287, "O": 456}, "debye_temperature_of_the_mean_frequency_K": 774, "widest_gap_cm-1": 52, "branch_groups": [{"branches": 62, "range_cm-1": [0, 930], "kinetic_energy_percent": {"O": 72, "Mo": 19}}, {"branches": 4, "range_cm-1": [982, 1030], "kinetic_energy_percent": {"O": 87, "Mo": 13}}], "zero_point_energy_meV_per_atom": 75.1, "vibrational_free_energy_meV_per_atom": {"50 K": 75, "100 K": 73, "200 K": 64, "298 K": 48, "600 K": -35, "1000 K": -200}, "vibrational_entropy_J_per_K_mol_atoms": {"50 K": 1.5, "100 K": 4.9, "200 K": 12.5, "298 K": 18.9, "600 K": 33.3, "1000 K": 45.2}, "isochoric_heat_capacity_J_per_K_mol_atoms": {"50 K": 2.9, "100 K": 7.6, "200 K": 14.3, "298 K": 18.0, "600 K": 22.5, "1000 K": 24.0}, "isochoric_specific_heat_at_298_K_J_per_g_K": 0.483, "mean_on_site_force_constant_N_per_m": {"Zr": 305, "Mo": 826, "O": 264}, "rms_displacement_along_one_axis_at_298_K_Å": {"Zr": 0.065, "Mo": 0.079, "O": 0.107}, "rms_displacement_along_one_axis_at_0_K_Å": {"Zr": 0.033, "Mo": 0.035, "O": 0.061}, "rms_displacement_by_axis_at_298_K_Å": {"Zr": {"a": 0.063, "b": 0.069, "c": 0.064}, "Mo": {"a": 0.082, "b": 0.087, "c": 0.07}, "O": {"a": 0.111, "b": 0.109, "c": 0.107}}}, "measured": ["Measured on ZrMo2O8 (cubic, Pa-3): heat capacity 210.06 J/(mol K) (298.15 K).", "Measured on ZrMo2O8 (cubic, Pa-3): heat capacity 19.096 J/(K·mol of atoms) (298.15 K).", "Measured on ZrMo2O8 (cubic, Pa-3): standard entropy 254.3 J/(mol K) (298.15 K, small chemical and phase impurities present)."], "ground_state": {"method": "r²SCAN", "program": "dft", "energy_above_hull_meV_per_atom": 0, "magnetic_order": "none"}, "notes_on_the_results": {"notes": ["The optical frequencies at Γ are without the shift of the longitudinal modes, which takes none above the highest.", "The zone's boundary is listed only where a wave doubles the cell. The softest mode there has 37% of its kinetic energy on O, 36% on Mo and 27% on Zr. O moves furthest."]}, "run_times": {"this_property": ["r²SCAN single point (22 atoms, 4×4×4 k-mesh): 21 s on 4 vCPUs (AMD EPYC).", "r²SCAN single point, 151 runs: from 10 s (22 atoms, 4×4×4 k-mesh) to 38 s (44 atoms, 32 k-points) on 16 vCPUs (AMD EPYC), summing to 60 min.", "r²SCAN DFPT permittivity and Born charges with their ground state (22 atoms, 36 k-points, further k-points of its own for the field's response): 19 s on 16 vCPUs (AMD EPYC).", "phonopy, phonon spectrum and thermal properties from given force constants (22 atoms): 7 s on 4 vCPUs (AMD EPYC).", "phonopy, phonon density of states from given force constants (22 atoms): 4 s on 4 vCPUs (AMD EPYC).", "phonopy, phonon dispersion from given force constants (22 atoms): 2 s on 4 vCPUs (AMD EPYC).", "Together these used 16 vCPU-hours."]}}